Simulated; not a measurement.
{"formula": "Ba4LaIr3O12", "space_group": "C2/m", "property": "electronic permittivity and Born charges", "method": {"name": "HSE06 perturbation theory, with the ions held, on the structure from r²SCAN, in its magnetic order", "program": "dft", "known_error": "In our tests of HSE06 on 15 magnetic insulators, beside four in which it gave no value or didn't finish, the electronic permittivity was typically 6% from the measured one, and no crystal's mean error was much over 10%, except in two compounds of Eu, whose values were 20 and 51% too high, but no tested crystal had a moment on a 4d or 5d metal."}, "notes": ["The indices and the reflectance, at normal incidence, hold well below the gap and above the vibrations, and the polarisability is by Clausius and Mossotti's relation. A single permittivity is a mean over directions, and the single index and the reflectance follow from the mean electronic permittivity. The principal indices are listed lowest first, and the birefringence is their spread.", "Tensors have x along a and y in the plane of a and b, and a Born tensor is that of the atom at its site's listed position, with a row for each direction of the field. An element's sites are numbered in the structure's order.", "The structure's stability wasn't tested in HSE06.", "The remaining notes are on the crystal's structure and ground state.", "The ground state's two gaps alone don't show whether spin–orbit coupling has inverted the bands.", "The magnetic orders were compared without spin–orbit coupling, which is strong on Ir, and can change which is lowest.", "r²SCAN can choose the wrong magnetic order, or give one to a crystal that really has none."], "caution": "Some of these results are doubtful; see the notes after them.", "structure": {"cell": {"a": 10.251, "b": 5.995, "c": 10.751, "beta": 111.83}, "sites": [["Ba", "4i", 0.1281, 0, 0.3905], ["Ba", "4i", 0.2732, 0, 0.8428], ["La", "2a", 0, 0, 0], ["Ir", "2d", 0, 0.5, 0.5], ["Ir", "4i", 0.4324, 0, 0.2482], ["O", "4i", 0.2473, 0, 0.1127], ["O", "4i", 0.374, 0, 0.6061], ["O", "8j", 0.0111, 0.2641, 0.8465], ["O", "8j", 0.1129, 0.2637, 0.6328]], "relaxed_in": "r²SCAN", "starting_structure": "a guess, made by putting other elements into another crystal's structure, and relaxing or resizing it with learned potentials"}, "values": {"electronic_permittivity": 5.95, "refractive_index": 2.44, "principal_refractive_indices": [2.149, 2.179, 2.914], "birefringence": 0.766, "reflectance_below_the_gap": 0.175, "electronic_polarisability_Å3_per_formula_unit": 45.6, "electronic_permittivity_tensor": [[4.76, 0, -0.16], [0, 4.62, 0], [-0.16, 0, 8.49]], "born_charges_e": [{"site": "Ba1", "mean": 2.52, "tensor": [[3.03, 0, 0.42], [0, 3.08, 0], [0.11, 0, 1.47]]}, {"site": "Ba2", "mean": 3.1, "tensor": [[3.02, 0, -0.02], [0, 2.86, 0], [-0.12, 0, 3.41]]}, {"site": "La", "mean": 6.71, "tensor": [[5.31, 0, -0.87], [0, 5.36, 0], [1.13, 0, 9.47]]}, {"site": "Ir1", "mean": 3.48, "tensor": [[1.53, 0, -0.6], [0, 2.38, 0], [-0.86, 0, 6.53]]}, {"site": "Ir2", "mean": 3.48, "tensor": [[3.81, 0, 0.52], [0, 3.63, 0], [1.03, 0, 3.0]]}, {"site": "O1", "mean": -3.07, "tensor": [[-3.2, 0, -1.5], [0, -1.49, 0], [-3.4, 0, -4.51]]}, {"site": "O2", "mean": -1.76, "tensor": [[-2.5, 0, -0.49], [0, -1.4, 0], [-0.67, 0, -1.38]]}, {"site": "O3", "mean": -3.03, "tensor": [[-2.3, -1.01, 0.94], [-0.94, -3.14, 1.4], [1.26, 2.2, -3.67]]}, {"site": "O4", "mean": -1.66, "tensor": [[-1.49, 0.63, -0.04], [0.42, -2.14, 0.25], [0.2, 0, -1.34]]}]}, "ground_state": {"method": "r²SCAN", "program": "dft", "energy_above_hull_meV_per_atom": 0, "magnetic_order": "antiferromagnetic"}, "notes_on_the_results": {"notes": ["Where the gap without exact exchange is narrow or closed, as it is here, HSE06's electronic permittivity can be far off.", "Spin–orbit coupling may invert the bands, and these values, which leave it out, could then be far off.", "The remaining notes are on the crystal's structure and ground state.", "Without a U, the gap in r²SCAN of a compound with moments on an open d shell can be several times too narrow."]}, "run_times": {"this_property": ["HSE06 single point (20 atoms, 30 k-points, spin-polarised): 86 s on 16 vCPUs (AMD EPYC).", "HSE06 DFPT permittivity and Born charges with their ground state (20 atoms, 30 k-points, further k-points of its own for the field's response, spin-polarised): 8.2 min on 32 vCPUs (AMD EPYC).", "Together these used 4.8 vCPU-hours."]}}